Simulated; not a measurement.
{"formula": "Y4Ag3Ga", "space_group": "R-3m", "property": "optical response and colour of a metal", "method": {"name": "r²SCAN", "program": "dft", "known_error": "In our tests on 21 metals, its reflectance near 633 nm missed the measured one by 4 percentage points in the median, but by 19 to 28 in copper, TiN and AuAl₂, and in an earlier test by 38 in VN."}, "notes": ["The spectrum is that of independent particles, without local fields or spin–orbit coupling. The free electrons' damping isn't calculated, but taken as 0.1 eV. The transitions between bands are smeared by 0.1 eV, and their lifetimes, which would smooth peaks and dips, are left out.", "A reflectance is a flat surface's at normal incidence, and the colour is that of its mirror reflection in daylight. They and ε are means over polarisations. The film is free-standing and has that mean ε, and the sunlight is AM1.5G. The sphere is far smaller than the wavelength, and a value for a range is a mean over photon energy. The dip is the lowest clear local minimum from 390 to 750 nm, and its place is only rough.", "r²SCAN puts the filled d bands of Ag too high, so any transitions from them begin too low, in a true metal by some tenths of an eV.", "The lowest plasmon is taken as the first energy at which ε₁ rises through zero with an ε₂ under 2, or under 5 if that zero is sharp. The strongest peak of energy loss can lie far higher. Over 8 eV ε₁ often grazes zero, so the plasmon can be many eV wide, and another zero could have counted. Its energy hasn't been tested against measurement."], "structure": {"cell": {"a": 5.103, "c": 25.147}, "sites": [["Y", "6c", 0, 0, 0.1262], ["Y", "6c", 0, 0, 0.376], ["Ag", "3a", 0, 0, 0], ["Ag", "6c", 0, 0, 0.2513], ["Ga", "3b", 0, 0, 0.5]], "relaxed_in": "r²SCAN", "starting_structure": "a calculated one from the Alexandria database"}, "values": {"unscreened_plasma_energy_of_free_electrons_eV": 3.88, "polarisation_of_plasmon_and_onset": "none, as they are those of the mean ε", "lowest_plasmon_eV": 11.83, "interband_onset_eV": null, "reflectance_percent": {"450 nm": 39, "550 nm": 43, "633 nm": 46, "650 nm": 47}, "permittivity_at_633_nm": {"ε1": -0.77, "ε2": 11}, "dip_in_reflectance": {"wavelength_nm": 460, "reflectance_percent": 39}, "interband_ε2": {"0.5 eV": 52, "0.75 eV": 29, "1 eV": 18, "1.25 eV": 14, "1.5 eV": 13, "2 eV": 11, "3 eV": 11, "5 eV": 4.7}, "plasmonic_quality_−ε1/ε2_at_633_nm": 0.07, "colour_CIELAB": {"L*": 72, "a*": 1, "b*": 4, "C*": 4}, "sunlight_absorbed_by_an_opaque_piece_percent": 46, "daylight_through_a_10_nm_film_percent": 38, "width_of_hyperbolic_range_eV": 0.0, "absorption_of_a_small_sphere_in_water_um2_per_um3": {"400 to 700 nm": 21, "700 to 1350 nm": 9.3}, "mean_interband_ε2_from_800_to_2500_nm": 22}, "ground_state": {"method": "r²SCAN", "program": "dft", "energy_above_hull_meV_per_atom": 17, "magnetic_order": "none"}, "notes_on_the_results": {"notes": ["The free electrons' plasma energy is 3.88 eV (3.8 across c and 4.0 along c). The mean ε₁ first rises through zero at 2.25 eV, but with an ε₂ of 11 that is too damped to count as a plasmon. The lowest zero that is sharp, or has little loss, is the plasmon at 11.83 eV. By axis, the lowest plasmons are: none under 8 eV (a zero at 2.34 eV is too damped) across c and 5.09 eV (a zero at 1.96 eV is too damped) along c.", "Up to 8 eV, the mean ε₂ of the transitions between bands has a local peak of 7.0 at 5.8 eV. It is already over 1 at 0.3 eV, the lowest energy that is looked at, so no onset is given. A clear window, in which it stays under 1 just above the plasmon, is looked for only where the plasmon lies under 5 eV.", "At 633 nm, depending on the polarisation, it reflects 47% across c and 44% along c, a contrast of 3 points.", "Between 0.5 and 5 eV, a small sphere of it in water absorbs with its most prominent peak at 4.88 eV, where its cross-section for each volume is 88 μm² per μm³ and ε is −1.5 + 5.1i. The sphere's plasmon needs ε₁ near −3.5 and a small ε₂.", "From 1.97 eV to 2.33 eV, ε₁ is negative for one polarisation and positive for another, and that is the widest of several such stretches. But to count as hyperbolic it has to be larger in size than ε₂ in both, and no such range is 0.05 eV wide. Within that stretch it comes nearest at 2.08 eV, where ε is −0.62 + 11i across c and 0.53 + 11i along c."]}, "run_times": {"this_property": ["r²SCAN single point with independent-particle optics (8 atoms, 392 k-points, 74 empty bands): 10 min on 4 vCPUs (AMD EPYC)."]}}